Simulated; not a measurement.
{"formula": "Ti4CrIn3", "space_group": "P4/mmm", "property": "magnetocrystalline anisotropy and orbital moments", "method": {"name": "r²SCAN with spin–orbit coupling, in the projected form, by second variation, summed by tetrahedra", "program": "dft", "known_error": "On 20 ferromagnetic metals in our tests, given their measured structures and orders, it had the measured easy direction for 16 and the anisotropy constant within a factor of two for 10, but another order can reverse its sign. r²SCAN has no unique form for spins that can tilt. On 60 random magnets with small cells, in the DFT code but with smearing, older PAW data and coarser k-meshes, the spin–orbit part in its multicollinear form, which we trust less, differed from the projected form's by a median of 21%, and had the other sign for 6. In the projected form, second variation came within 10% of self-consistent runs for 56 of the 58 of those that had both."}, "notes": ["The anisotropy is for 0 K, and includes the dipolar energy. We haven't tested the orbital moments against measurements.", "The remaining notes are on the crystal's structure and ground state.", "r²SCAN puts the magnetic metals Cr, Fe and Co too low in energy beside many of their compounds, so one that has been made can seem unstable, most of all where that element is among its competing phases.", "r²SCAN can give a metal moments that are too large, or that the real one lacks, and can choose the wrong order."], "caution": "The crystal's structure or ground state is in some doubt; see the notes after the results.", "values": {"anisotropy_constant_MJ_per_m3": -0.04, "anisotropy_energy_meV_per_magnetic_atom": -0.012, "easy_plane_at_right_angles_to": "c", "direction_is_clear_of_the_k_point_error": true, "orbital_moments_μB": {"spins along c": {"Ti1": -0.007, "Ti2": -0.003, "Cr": -0.003}, "spins along a": {"Ti1": -0.01, "Ti2": -0.005, "Cr": -0.003}}}, "structure": {"cell": {"a": 3.11, "c": 14.703}, "sites": [["Ti", "2g", 0, 0, 0.0927], ["Ti", "2g", 0, 0, 0.3623], ["Cr", "1c", 0.5, 0.5, 0], ["In", "1d", 0.5, 0.5, 0.5], ["In", "2h", 0.5, 0.5, 0.2291]], "relaxed_in": "r²SCAN", "starting_structure": "a calculated one from the Alexandria database"}, "ground_state": {"method": "r²SCAN", "program": "dft", "energy_above_hull_meV_per_atom": 41, "magnetic_order": "ferrimagnetic", "kind_of_order_is_decided_in_this_method": false}, "notes_on_the_results": {"notes": ["In the calculated order, spins are opposed in all of the Cr–Ti1 pairs at 2.59 Å and in none of the Ti1–Ti1 pairs at 2.73 Å. An element's sites are numbered as they come in the structure. The real crystal's pattern can be another.", "Spin–orbit coupling is added to the collinear state by second variation. In r²SCAN the spin moments within atomic spheres are Ti1 0.44, Ti2 0.12, Cr −0.90 μB. The magnetic atoms are taken to be those of Ti1 and Cr.", "The spins lie in the plane at right angles to c. Along c they cost 0.0117 meV per magnetic atom more, so K = −0.0397 MJ/m³, to within about 0.0020 from the k-points and how they are summed.", "In meV per magnetic atom, the energy along a less that along c is made of −0.0121 from spin–orbit coupling in second variation with smearing, +0.0004 from removing the smearing and −0.0001 from the dipolar fields between the atoms (without a sample's shape). Half the change in each element's spin–orbit energy is Ti −0.0011, Cr +0.0000, In −0.0109. That splits what two elements cause together equally between them, and would add up to the first part if second order were exact.", "Orbital moments are means over a site's atoms, projected on orthogonalised (Löwdin) atomic orbitals, in second variation, and positive where parallel to the atom's spin.", "The dipolar part is summed over the spin density of the run without spin–orbit coupling. It leaves out each atom's field on itself, taking an atom to be all the points that lie nearest to it. With touching spheres as the atoms, it would be +0.0001 meV per magnetic atom, in place of −0.0001.", "In its projected form, r²SCAN sees the spin density only along the direction that is being tested, so a tilt of the spins away from that direction has no exchange field.", "The finest k-mesh has 2,304 points. The directions' energies are summed on it by tetrahedra, which have no smearing but converge more slowly with the k-mesh. The density, the spin and orbital moments and the elements' shares have a Gaussian smearing of 0.1 eV. The PAW data and the cutoff, of 528 eV, are the defaults of the DFT code.", "The remaining notes are on the crystal's structure and ground state.", "The magnetic order is undecided, since the lowest states are too close to rank with confidence."]}, "run_times": {"this_property": ["r²SCAN single point (8 atoms, 288 k-points, spin-polarised): 17 s on 4 vCPUs (Intel Xeon).", "NumPy and SciPy, dipolar sum over the spin density: 4 s on 4 vCPUs (Intel Xeon).", "r²SCAN single point with force-theorem magnetic anisotropy, continued from the converged state (8 atoms, 288 k-points, 2,304-point k-mesh for the non-self-consistent bands, spin-polarised): 2.0 min on 4 vCPUs (Intel Xeon).", "Together these used 9.3 vCPU-minutes."]}}